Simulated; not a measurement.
{"formula": "CsTl2ClF2", "space_group": "P2_1/m", "property": "relaxed structure and formation energy", "method": {"name": "r²SCAN+rVV10", "program": "our DFT code"}, "notes": ["A learned potential took the relaxation's first steps, and DFT finished it. No distortion of lower symmetry was looked for, except any that an order of spins or orbitals brings, so the crystal may be unstable against one.", "The values with spin–orbit coupling rest on a further run, with no atom moved. All the others leave it out. In our tests on six compounds, our DFT code and VASP differed by 0.01 eV per atom on average in the coupling's effect on the formation energy.", "The hull is built from a list of measured and predicted phases of these elements, in the same method. Most of those were relaxed by a learned potential and then loosely by DFT, which in a few left the potential's cell as it was.", "Without spin–orbit coupling, which lowers free atoms of Tl, Pb, Bi and Po, the cohesive energy is too high.", "A label such as Tl1 counts that element's sites, in the structure's order.", "The formation energy is relative to bcc Cs, hcp Tl, Cl₂ molecules and F₂ molecules.", "Our list of phases has no other structure of this formula, so none was compared.", "Without spin–orbit coupling, the gap in r²SCAN+rVV10 of a halide of Tl or Pb is typically about 10% too narrow.", "With spin–orbit coupling a gap in r²SCAN+rVV10 is usually too narrow, so it needn't be nearer the real one than the gap without."], "values": {"formation_energy_eV_per_atom": -1.99, "energy_above_hull_meV_per_atom": 50, "cohesive_energy_eV_per_atom": 3.42, "band_gap_eV": 3.61, "gap_is_direct": false, "least_direct_gap_eV": 3.89, "density_g_per_cm3": 6.08, "volume_Å3_per_atom": 27.98, "magnetic_order": "none", "formation_energy_with_spin_orbit_eV_per_atom": -1.938, "band_gap_with_spin_orbit_eV": 3.45, "least_direct_gap_with_spin_orbit_eV": 3.72, "dimensions_of_bonding": 3, "is_polar": false, "nearest_neighbours_Å": {"Tl–F": 2.38, "Cs–F": 2.91, "Tl–Cl": 2.95}, "neighbours": {"Cs": "4 F (2 at 2.91 and 2 at 2.98 Å), 3 Cl (1 at 3.51 and 2 at 3.76 Å) and 1 Tl at 3.74 Å", "Tl1": "2 F at 2.39 Å (84° apart) and 1 Cl at 2.95 Å [TlF₂Cl trigonal pyramid]", "Tl2": "2 F at 2.38 Å (78° apart) and 1 Cl at 3.07 Å [TlF₂Cl trigonal pyramid]", "Cl": "2 Tl at 2.95 and 3.07 Å (86° apart) and 3 Cs (1 at 3.51 and 2 at 3.76 Å)", "F": "2 Tl at 2.38 and 2.39 Å (116° apart) and 2 Cs at 2.91 and 2.98 Å"}, "shortest_distances_of_other_pairs_Å": {"Tl–Tl": 3.47}, "lowest_mixture_of_other_formulas": [{"formula": "TlF", "space_group": "Pbcm", "share_of_atoms": 0.667, "formation_energy_eV_per_atom": -1.889, "structure_is_from": "the Materials Project"}, {"formula": "CsCl", "space_group": "Pm-3m", "share_of_atoms": 0.333, "formation_energy_eV_per_atom": -2.341, "structure_is_from": "the Materials Project"}], "energy_above_that_mixture_meV_per_atom": 50}, "structure": {"cell": {"a": 7.27, "b": 6.206, "c": 7.765, "beta": 106.57}, "sites": [["Cs", "2e", 0.2065, 0.25, 0.4565], ["Tl", "2e", 0.0815, 0.25, 0.9542], ["Tl", "2e", 0.6009, 0.25, 0.1336], ["Cl", "2e", 0.6683, 0.25, 0.7606], ["F", "4f", 0.1405, 0.5074, 0.7469]], "relaxed_in": "r²SCAN+rVV10", "before_relaxation": {"source": "a calculated one from the Alexandria database", "space_group": "P2_1/m", "cell": {"a": 7.685, "b": 6.604, "c": 8.117, "beta": 109.66}, "sites": [["Cs", "2e", 0.2014, 0.25, 0.4653], ["Tl", "2e", 0.0796, 0.25, 0.9391], ["Tl", "2e", 0.6206, 0.25, 0.1269], ["Cl", "2e", 0.6705, 0.25, 0.7665], ["F", "4f", 0.1336, 0.5051, 0.7428]]}}, "notes_on_the_results": {"notes": ["Through its 1 Cl and 2 F, each Tl shares corners with 3 Tl (Tl–F/Cl–Tl 86 to 116°). That count leaves out Cs.", "No moments survive from a start with parallel spins.", "The band gap is indirect, from the zone-boundary point k = (0.5, 0, −0.5) to a point near k = (0, 0.2, 0.5). The least direct gap lies at a point near k = (0, 0.2, 0.5). Here k is in the reciprocal axes of the conventional cell."], "on_the_method": {"known_error": "On compounds with a large volume per atom in our tests, it missed measured formation enthalpies by 0.06 eV per atom and volumes by 1.7% on average. Its competing phases and elements may have used any of our builds. Put on one zero, their energies agreed within 0.13 meV per atom in nine of ten, but about one magnetic run in fifty ended in another state."}}, "run_times": {"relaxation_and_ground_state": ["The learned potential PET-MAD, first guess at the structure, which DFT may not use (12 atoms): 10 s on 4 vCPUs (AMD EPYC).", "Our DFT code, r²SCAN+rVV10 single point, 2 runs (12 atoms): 9 s (24 k-points) and 12 s (30 k-points, spin-polarised) on 4 vCPUs.", "Our DFT code, r²SCAN+rVV10 single point (12 atoms, 120 k-points): 8 s on 16 vCPUs (AMD EPYC).", "Our DFT code, r²SCAN+rVV10 relaxation (12 atoms, 30 k-points, 6 steps): 9 s on 16 vCPUs (AMD EPYC).", "Our DFT code, r²SCAN+rVV10 single point with band energies, 2 runs (12 atoms, 30 k-points): 7 s (bands at 44 k-points) and 14 s (bands at 92 k-points) on 16 vCPUs (Intel Xeon).", "Our DFT code, r²SCAN+rVV10 single point with band energies (12 atoms, 30 k-points, bands at 23 k-points): 17 s on 4 vCPUs (Intel Xeon).", "Our DFT code, r²SCAN+rVV10+SOC single point with band energies, 2 runs (12 atoms, 24 k-points): 13 s (bands at 14 k-points) and 14 s (with a search for the band edges over many further k-points) on 16 vCPUs (Intel Xeon).", "Together these used 21 vCPU-minutes."]}}